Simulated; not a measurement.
{"film": "amorphous In–Ga–Zn oxide (In:Ga:Zn = 1:3:6)", "defect": "an oxygen vacancy", "method": "Plane-wave PAW DFT in VASP 6.6.1, with the potentials In_d, Ga_d_GW, Zn, O and H, at 450 eV, in a periodic amorphous cell of about 72 metal atoms, made self-consistent at the one k-point (¼, ¼, ¼). Each run begins with a rough one in PBEsol, which in a charged cell gives a BRMIX warning, as it starts from neutral atoms. Every run is a single point at a structure that r²SCAN relaxed in our DFT code, in a cell that a learned potential had quenched. A defect's structure is a minimum from a search about one site. It needn't be the lowest there, nor its charge the stable one. The cell has one defect for about 100 O, and a uniform background cancels any charge. Its O are matched to the perfect film's by the least movement, which also names any vacant site, and a distance from the defect is from the nearest of that site and its H. r²SCAN and LAK are meta-GGAs, and HSE06 is a screened hybrid. A hyperfine coupling, as ESR or ENDOR sees it, is between the cell's one unpaired electron and a nucleus, with the atoms at rest, scalar relativity and no spin–orbit coupling. It has an isotropic (Fermi contact) part and a dipolar one, and its principal values include both. The core's polarisation is included for O, and left out for the metals. The nuclear g-factors are 5.586 for ¹H, −0.758 for ¹⁷O, 1.231 for ¹¹⁵In, 1.344 for ⁶⁹Ga and 0.350 for ⁶⁷Zn, from PySCF's table. An atom's spin is that within its own sphere, so the atoms' spins add up to less than one, and H's small sphere holds only about 37% of a neutral H atom's. The spread is the share of the atoms over which the spin lies, by the participation ratio of their spins' sizes. The pattern's standard deviation is that in field of all the ESR lines together, resolved splittings included, from the couplings of all the cell's In, Ga and H, taken as those isotopes, over all directions, at a g of 2 and in a much greater field. It isn't one line's width, and where one nucleus gives most of it, ESR may see separate lines. In, Ga and Zn count as bonded to O within 2.65, 2.35 and 2.5 Å, and to H within 2.45, 2.2 and 2.25, and H to O within 1.3.", "film's_making": "The film is modelled by 8 cubic, periodic and stoichiometric cells of 154 atoms, with no surface and no hydrogen of their own. A learned potential cooled each from a melt, at 10 K/ps from 1,900 to 700 K, at no pressure. r²SCAN relaxed the cells to zero pressure, though a cube keeps a shear stress of about 1 GPa, and aged them: it put a vacancy (neutral, and +2) or a proton at each O, or a hydride beside each metal atom, relaxed, undid that and relaxed again, and kept any form that was over 0.04 eV lower with no O–O or metal–metal bond. A wider search can still find lower ones. A sputtered or ALD film isn't made so, and its structure may differ.", "known_errors": "Such a form is almost never the stable one, and many sites have none. Of about 2,100, 99% lay over the mean of the two neighbouring charges in HSE06, and a neutral H atom by 1.7 to 3.2 eV. In eight small radicals in r²SCAN, each element's largest principal values were on average within 3% of those of PySCF with all electrons. In another, whose spin lies in a p orbital of O, r²SCAN's isotropic part there was 50% too large, and HSE06's 4%. At a Zn with spin in its d shell, the core's term that is left out can exceed the isotropic coupling. In six defects' cells in r²SCAN, four k-points moved the largest isotropic coupling by at most 3%, though in three the gap closed, so a larger cell, which wasn't tried, might not hold the electron so. LAK's and HSE06's values are at r²SCAN's structure, and would differ at their own. No second code has repeated a film.", "lab_check": "Against the largest principal values at ten nuclei, of interstitial Zn in ZnSe, H in CaF₂, muonium in MgO and the radicals ZnH, GaO and InO, HSE06's median miss was 5%, with eight within 30%, which passes our bars of 15% and three quarters. r²SCAN's was 5%, and LAK's 6%. But the only Ga and In among them, in GaO and InO, were 46 and 68% too small in HSE06, 30 and 44% in r²SCAN, and 10 and 12% in LAK. We found no measured coupling of a vacancy, or in a film.", "series": "Hyperfine couplings: oxygen vacancies in amorphous In–Ga–Zn oxide (In:Ga:Zn = 1:3:6)", "cell": {"name": "cell 2, site 124, from a later search", "atoms_with_no_defect": "In7 Ga21 Zn42 O84", "side_Å": 12.38, "film's_density_g/cm³": 5.44}, "charge": "+1", "metals_about_the_vacant_site_in_the_perfect_film": "GaZn3", "atoms_within_4_Å_of_the_defect_or_described_below,_by_their_numbers_in_this_cell,_xyz_in_Å": "the vacant site: 0.00 0.00 0.00; Ga 23: 0.49 -1.24 -1.26; Zn 51: 1.62 0.51 0.74; Zn 41: -0.51 -1.50 1.43; O 138: -1.30 -0.97 -1.68; Zn 52: -1.64 1.05 -1.65; O 92: 0.74 -2.49 0.02; O 121: 0.64 -0.48 2.57; O 117: -2.48 -0.58 1.35; O 106: -2.04 2.06 -0.04; O 122: 2.32 1.65 -0.80; O 112: 1.31 -0.57 -2.69; Ga 25: 1.46 1.26 -2.43; Zn 49: -2.66 -1.59 -0.45; Ga 18: -2.52 1.26 1.55; O 149: -0.19 1.98 -2.55; O 132: 1.68 2.10 1.88; O 115: -1.29 1.76 2.84; O 82: 3.30 -0.23 1.51; Zn 33: -0.68 0.24 3.83; Ga 16: 2.44 -0.70 3.07; In 6: -2.52 -1.28 -3.52", "electrons": "one more than O²⁻, OH⁻, H⁻ and H₂ need", "spin's_spread": {"r²SCAN": 0.07, "LAK": 0.067, "HSE06": 0.06}, "atom_with_the_most_spin_in_its_sphere": {"r²SCAN": "Ga 23", "LAK": "Zn 51", "HSE06": "Ga 23"}, "nuclei,_which_are_any_H_and_the_atoms_with_the_most_spin_or_contact_density": [{"nucleus": "⁶⁹Ga of atom 23", "neighbours": "O at 1.78, 1.80 and 1.86 Å; nearest metal Zn at 2.88 Å", "from_the_defect_Å": 1.83, "in_the_perfect_film": "O at 1.79, 1.79, 1.85 and 1.93 Å; nearest metal Zn at 2.84 Å", "moved_from_there_Å": 0.17, "spin_in_s,_p_and_d": {"r²SCAN": "0.030 0.049 0.021", "LAK": "0.029 0.050 0.021", "HSE06": "0.033 0.054 0.023"}, "isotropic_coupling_MHz": {"r²SCAN": 578, "LAK": 542, "HSE06": 608}, "principal_values_MHz": {"r²SCAN": [534, 543, 658], "LAK": [494, 502, 631], "HSE06": [561, 569, 693]}}, {"nucleus": "⁶⁷Zn of atom 51", "neighbours": "O at 1.95, 2.00, 2.05 and 2.29 Å; nearest metal Ga at 2.75 Å", "from_the_defect_Å": 1.85, "in_the_perfect_film": "O at 1.91, 1.95, 1.96 and 2.02 Å; nearest metal Ga at 2.80 Å", "moved_from_there_Å": 0.09, "spin_in_s,_p_and_d": {"r²SCAN": "0.050 0.043 0.007", "LAK": "0.052 0.046 0.005", "HSE06": "0.053 0.044 0.006"}, "isotropic_coupling_MHz": {"r²SCAN": 228, "LAK": 226, "HSE06": 232}, "principal_values_MHz": {"r²SCAN": [219, 222, 244], "LAK": [216, 219, 243], "HSE06": [223, 225, 248]}}, {"nucleus": "¹⁷O of atom 92", "neighbours_(and_how_many_O_each_metal_has)": "Ga at 1.80 Å (3 O), Ga at 1.89 Å (4 O), Zn at 2.13 Å (4 O)", "from_the_defect_Å": 2.6, "in_the_perfect_film": "Ga at 1.79 Å (4 O), Ga at 1.82 Å (4 O), Zn at 2.34 Å (5 O)", "moved_from_there_Å": 0.14, "spin_in_s,_p_and_d": {"r²SCAN": "0.011 0.077 0.000", "LAK": "0.011 0.080 0.000", "HSE06": "0.012 0.074 0.000"}, "isotropic_coupling_MHz": {"r²SCAN": -98, "LAK": -98, "HSE06": -101}, "principal_values_MHz": {"r²SCAN": [-82, -82, -129], "LAK": [-83, -83, -128], "HSE06": [-85, -86, -132]}}, {"nucleus": "¹⁷O of atom 112", "neighbours_(and_how_many_O_each_metal_has)": "Ga at 1.78 Å (3 O), Ga at 1.85 Å (4 O), Zn at 2.10 Å (5 O)", "from_the_defect_Å": 3.04, "in_the_perfect_film": "Ga at 1.79 Å (4 O), Ga at 1.84 Å (4 O), Zn at 2.08 Å (5 O)", "moved_from_there_Å": 0.08, "spin_in_s,_p_and_d": {"r²SCAN": "0.003 0.046 0.000", "LAK": "0.003 0.048 0.000", "HSE06": "0.003 0.046 0.000"}, "isotropic_coupling_MHz": {"r²SCAN": -25.0, "LAK": -26.4, "HSE06": -24.5}, "principal_values_MHz": {"r²SCAN": [-15.3, -15.5, -44.3], "LAK": [-16.9, -17.1, -45.2], "HSE06": [-14.5, -15.0, -44.0]}}, {"nucleus": "⁶⁷Zn of atom 41", "neighbours": "O at 1.92, 1.93, 2.13 and 2.18 Å; nearest metal Zn at 2.86 Å", "from_the_defect_Å": 2.14, "in_the_perfect_film": "O at 1.98, 1.98, 2.00, 2.20 and 2.34 Å; nearest metal Ga at 2.84 Å", "moved_from_there_Å": 0.21, "spin_in_s,_p_and_d": {"r²SCAN": "0.008 0.005 0.005", "LAK": "0.006 0.004 0.005", "HSE06": "0.008 0.006 0.004"}, "isotropic_coupling_MHz": {"r²SCAN": 35.3, "LAK": 28.2, "HSE06": 35.5}, "principal_values_MHz": {"r²SCAN": [33.3, 33.6, 39.1], "LAK": [26.1, 26.5, 32.2], "HSE06": [33.5, 33.7, 39.5]}}, {"nucleus": "¹¹⁵In of atom 6", "neighbours": "O at 2.07, 2.13, 2.23, 2.25, 2.26 and 2.27 Å; nearest metal Ga at 3.06 Å", "from_the_defect_Å": 4.51, "in_the_perfect_film": "O at 2.07, 2.10, 2.14, 2.24, 2.25 and 2.30 Å; nearest metal Ga at 3.03 Å", "moved_from_there_Å": 0.09, "spin_in_s,_p_and_d": {"r²SCAN": "0.004 0.003 0.001", "LAK": "0.003 0.003 0.001", "HSE06": "0.004 0.003 0.001"}, "isotropic_coupling_MHz": {"r²SCAN": 114, "LAK": 91, "HSE06": 101}, "principal_values_MHz": {"r²SCAN": [110, 110, 121], "LAK": [87, 87, 98], "HSE06": [97, 97, 108]}}], "ESR_pattern's_standard_deviation_mT": {"whole": {"r²SCAN": 26.2, "LAK": 23.9, "HSE06": 26.7}, "without_the_nucleus_that_adds_most": {"r²SCAN": 12.2, "LAK": 9.8, "HSE06": 10.8}}, "run_times": ["r²SCAN single point with spin, and hyperfine couplings, in VASP (153 atoms): 1,207 s on 16 vCPUs (Intel Xeon).", "LAK single point with spin, and hyperfine couplings, in VASP (153 atoms): 1,214 s on 16 vCPUs (Intel Xeon).", "HSE06 single point with spin, and hyperfine couplings, in VASP (153 atoms): 3,597 s on 32 vCPUs (AMD EPYC)."]}